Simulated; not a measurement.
{"formula": "CdAlCrS4", "space_group": "P4_122", "property": "relaxed structure and formation energy", "method": {"name": "r²SCAN", "program": "dft", "known_error": "On compounds other than oxides and halides in our tests, it missed measured formation enthalpies by 0.06 eV per atom and volumes by 1.6% on average. Its competing phases and elements may have used any of our builds. Put on one zero, their energies agreed within 0.13 meV per atom in nine of ten, but about one magnetic run in fifty ended in another state."}, "notes": ["A learned potential took the relaxation's first steps, and DFT finished it. No distortion of lower symmetry was looked for, except any that an order of spins or orbitals brings, so the crystal may be unstable against one.", "The hull is built from a list of measured and predicted phases of these elements, in the same method. Most of those were relaxed by a learned potential and then loosely by DFT, which in a few left the potential's cell as it was.", "In our tests the cohesive energies of 22 transition metals missed by 0.4 eV per atom on average, and a compound carries its elements' errors in proportion.", "A label such as S1 counts that element's sites, in the structure's order.", "Our list of phases has no other structure of this formula, so none was compared.", "Its gap is called direct or indirect in the zone of the magnetic cell, which is twice as large as the crystal's primitive cell and folds its bands.", "r²SCAN can choose the wrong magnetic order, or give one to a crystal that really has none."], "caution": "Some of these results are doubtful; see the notes after them.", "structure": {"cell": {"a": 7.278, "c": 10.28}, "sites": [["Cd", "4c", 0.2522, 0.2522, 0.375], ["Al", "4a", 0, 0.2483, 0], ["Cr", "4b", 0.5, 0.249, 0], ["S", "8d", 0.0277, 0.2495, 0.7645], ["S", "8d", 0.2492, 0.4683, 0.9853]], "relaxed_in": "r²SCAN", "before_relaxation": {"source": "a calculated one from the Open Quantum Materials Database", "space_group": "P4_122", "cell": {"a": 7.304, "c": 10.263}, "sites": [["Cd", "4c", 0.2509, 0.2509, 0.375], ["Al", "4a", 0, 0.2501, 0], ["Cr", "4b", 0.5, 0.2509, 0], ["S", "8d", 0.0315, 0.251, 0.7637], ["S", "8d", 0.2507, 0.468, 0.9847]]}}, "values": {"formation_energy_eV_per_atom": -1.082, "energy_above_hull_meV_per_atom": 6, "cohesive_energy_eV_per_atom": 3.93, "band_gap_eV": 2.23, "gap_is_direct": false, "least_direct_gap_eV": 2.27, "density_g_per_cm3": 3.9, "volume_Å3_per_atom": 19.45, "magnetic_order": "antiferromagnetic", "kind_of_order_is_decided_in_this_method": true, "net_moment_μB_per_formula_unit": 0.0, "dimensions_of_bonding": 3, "is_polar": false, "nearest_neighbours_Å": {"Al–S": 2.42, "Cr–S": 2.43, "Cd–S": 2.49}, "neighbours": {"Cd": "4 S at 2.49 Å [CdS₄ tetrahedron]", "Al": "6 S (2 at 2.42 and 4 at 2.43 Å) [AlS₆ octahedron, angles 83 to 97°]", "Cr": "6 S (4 at 2.43 and 2 at 2.44 Å) [CrS₆ octahedron, angles 82 to 98°]", "S1": "2 Al at 2.43 Å, 1 Cr at 2.44 Å and 1 Cd at 2.49 Å", "S2": "1 Al at 2.42 Å, 2 Cr at 2.43 Å and 1 Cd at 2.49 Å"}, "shortest_distances_of_other_pairs_Å": {"Al–Al": 3.62, "Al–Cr": 3.64, "Cr–Cr": 3.64}, "lowest_mixture_of_other_formulas": [{"formula": "CdAl2S4", "space_group": "I-4", "share_of_atoms": 0.5, "formation_energy_eV_per_atom": -1.161, "structure_is_from": "the Materials Project"}, {"formula": "CdCr2S4", "space_group": "Fd-3m", "share_of_atoms": 0.5, "formation_energy_eV_per_atom": -1.015, "structure_is_from": "the Materials Project"}], "energy_above_that_mixture_meV_per_atom": 6}, "notes_on_the_results": {"notes": ["Through its 4 S, Cd shares corners with 6 Al and 6 Cr. Through its 6 S, Al shares edges with 2 Al and 4 Cr, and corners with 6 Cd. Through its 6 S, Cr shares edges with 4 Al and 2 Cr, and corners with 6 Cd.", "The formation energy is relative to hcp Cd, fcc Al, antiferromagnetic bcc Cr and orthorhombic S₈.", "Without a U, the gap in r²SCAN of a compound with moments on an open d shell can be several times too narrow."]}, "run_times": {"relaxation_and_ground_state": ["The learned potential PET-OMat, first guess at the structure, which DFT may not use (28 atoms): 9 s on 4 vCPUs (AMD EPYC).", "r²SCAN single point, 4 runs (28 atoms): from 31 s (36 k-points, light settings) to 68 s (36 k-points, spin-polarised) on 4 vCPUs (Intel Xeon), summing to 3.2 min.", "r²SCAN single point, 8 runs (spin-polarised): from 20 s (28 atoms, 36 k-points, light settings) to 47 s (56 atoms, 36 k-points) on 16 vCPUs (Intel Xeon), summing to 3.9 min.", "r²SCAN relaxation (28 atoms, 36 k-points, spin-polarised, 5 steps): 41 s on 16 vCPUs (Intel Xeon).", "r²SCAN single point with band energies, 2 runs (56 atoms, 36 k-points, spin-polarised): 97 s (bands at 9 k-points) and 3.6 min (bands at 31 k-points) on 16 vCPUs (Intel Xeon).", "Together these used 2.9 vCPU-hours."]}}